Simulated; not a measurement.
{"formula": "PtNb8Se20", "space_group": "C2/m", "property": "band gap", "method": {"name": "HSE06, without phonons or spin–orbit coupling", "program": "dft", "known_error": "In our tests HSE06 left no gap in two magnets that are measured to have one of about 1 eV or more."}, "notes": ["The calculation keeps the crystal's symmetry, so it could miss a gap that needs orbitals or charges to order, or atoms to pair.", "Spin–orbit coupling, which is left out, can open a gap in a partly filled 4d or 5d shell.", "An atomic sphere holds only a third to three quarters of a 4d or 5d ion's spin.", "The remaining notes are on the crystal's structure and ground state.", "r²SCAN+rVV10 can give a metal moments that are too large, or that the real one lacks, and can choose the wrong order."], "structure": {"cell": {"a": 20.345, "b": 3.461, "c": 19.449, "beta": 106.71}, "sites": [["Pt", "2a", 0, 0, 0], ["Nb", "4i", 0.1709, 0, 0.8106], ["Nb", "4i", 0.2299, 0, 0.2792], ["Nb", "4i", 0.3485, 0, 0.5568], ["Nb", "4i", 0.4218, 0, 0.0928], ["Se", "4i", 0.0212, 0, 0.1311], ["Se", "4i", 0.0512, 0, 0.3893], ["Se", "4i", 0.0968, 0, 0.5154], ["Se", "4i", 0.1218, 0, 0.0101], ["Se", "4i", 0.1699, 0, 0.6763], ["Se", "4i", 0.2447, 0, 0.4277], ["Se", "4i", 0.2931, 0, 0.0861], ["Se", "4i", 0.3018, 0, 0.8257], ["Se", "4i", 0.3605, 0, 0.699], ["Se", "4i", 0.4294, 0, 0.2295]], "relaxed_in": "r²SCAN+rVV10", "starting_structure": "a calculated one from the Materials Project"}, "values": {"band_gap_eV": 0.0, "sizes_of_the_largest_moments_within_atomic_spheres_μB": {"Nb": 0.41}}, "ground_state": {"method": "r²SCAN+rVV10", "program": "dft", "energy_above_hull_meV_per_atom": 0, "band_gap_eV": 0.0, "band_gap_with_spin_orbit_eV": 0.0, "magnetic_order": "antiferromagnetic"}, "run_times": {"this_property": ["HSE06 single point with band energies, 2 runs (58 atoms, 5 k-points, bands at 2 k-points, spin-polarised): 35 to 42 min each on 32 vCPUs.", "PBEsol+U single point, 6 runs (58 atoms, 5 k-points, spin-polarised): 18 to 47 s each on 16 vCPUs, summing to 3.2 min.", "PBEsol+U search for the lowest filling of the orbitals (58 atoms, 5 k-points, spin-polarised, light settings): 25 min on 16 vCPUs (AMD EPYC).", "Together these used 49 vCPU-hours."]}}